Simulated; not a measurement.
{"formula": "Na2O2·8H2O", "space_group": "C2/c", "property": "surface energy and band edges", "of": {"face": "(1 0 -1)", "termination": "2 H, with H at 0.10 Å beneath it as cut"}, "method": {"name": "r²SCAN+rVV10 on a slab, with HSE06 for the band edges that are marked so", "program": "dft", "known_error": "In our tests on ten faces, ionisation energies were on average 0.4 eV off in HSE06 and 0.8 in r²SCAN, and up to 1.1 and 1.7 too low (MgO), and seven faces' affinities 0.3 and 0.4 eV off on average, and up to 0.9 and 1.2; the surface energy is untested."}, "notes": ["The band edges are the crystal's own, and leave out the face's states in the gap.", "Layers, chains or molecules can stay where the learned potential left them, with forces under the limit, so the outer atoms' moves are unsure.", "The cut breaks only hydrogen bonds, 9.5 H···O (1.84 to 1.89 Å) per nm², for the two new faces together.", "The slab is bare and stoichiometric. A learned potential (PET-OMat) chose its cut and starting positions, from which r²SCAN+rVV10 relaxed it, with its middle held. A reconstruction may have been missed.", "The remaining notes are on the crystal's structure and ground state.", "The gap in r²SCAN+rVV10 is typically 20 to 30% too narrow, by our tests."], "caution": "Some of these results are doubtful; see the notes after them.", "structure": {"cell": {"a": 14.143, "b": 6.391, "c": 11.007, "beta": 118.23}, "sites": [["Na", "8f", 0.2014, 0.0057, 0.432], ["O", "8f", 0.0192, 0.4772, 0.6983], ["O", "8f", 0.0419, 0.1623, 0.4164], ["O", "8f", 0.1118, 0.1264, 0.7043], ["O", "8f", 0.1449, 0.3035, 0.014], ["O", "8f", 0.2128, 0.3404, 0.3438], ["H", "8f", 0.0215, 0.3075, 0.3753], ["H", "8f", 0.0688, 0.174, 0.5157], ["H", "8f", 0.0542, 0.0202, 0.6655], ["H", "8f", 0.0766, 0.2616, 0.7087], ["H", "8f", 0.081, 0.3689, 0.9347], ["H", "8f", 0.1195, 0.2583, 0.0771], ["H", "8f", 0.1441, 0.4136, 0.2855], ["H", "8f", 0.2375, 0.1307, 0.6923]], "relaxed_in": "r²SCAN+rVV10", "starting_structure": "a measured one from the Crystallography Open Database", "slab": {"atoms": 168, "thickness_A": 15.6, "surface_cell": {"a": 6.39, "b": 13.19, "gamma": 90.0}}}, "values": {"surface_energy_J_per_m2": 0.3, "ionisation_energy_eV": 4.99, "electron_affinity_eV": 0.67, "ionisation_energy_hse06_eV": 5.8, "electron_affinity_hse06_eV": 0.19, "gap_at_face_eV": 4.03, "empty_surface_states_below_conduction_bottom_eV": 0.28, "tensile_surface_stress_averaged_over_directions_N_per_m": 0.2, "outer_atoms_move_out_from_slab_middle_A": {"H": {"least": -0.08, "greatest": 0.04}}}, "ground_state": {"method": "r²SCAN+rVV10", "program": "dft", "energy_above_hull_meV_per_atom": 16, "magnetic_order": "none"}, "notes_on_the_results": {"notes": ["The lowest of the face's empty states lies only 0.95 eV under the vacuum level, and so may reach well outside the face.", "The remaining notes are on the crystal's structure and ground state.", "Its volume ends 7% smaller than in the measured structure from which it began. The calculation leaves out thermal and zero-point expansion."]}, "run_times": {"this_property": ["The learned potential PET-OMat, first guess at the structure, which DFT may not use (56 atoms): 14 s on 4 vCPUs (Intel Xeon).", "The learned potential PET-OMat, screening and relaxations of candidate slabs, 4 runs: from 5.2 min (at most 128 atoms, 1 face) to 21 min (at most 200 atoms, 6 faces) on 16 vCPUs (Intel Xeon), summing to 51 min.", "r²SCAN+rVV10 relaxation in a fixed cell, 6 runs (cell with vacuum): from 37 s (112 atoms, 9 k-points, 11 steps) to 81 s (168 atoms, 6 k-points, 18 steps) on 16 vCPUs (AMD EPYC), summing to 5.6 min.", "r²SCAN+rVV10 single point, 13 runs: from 6 s (56 atoms, 40 k-points) to 47 s (168 atoms, 8 k-points, cell with vacuum) on 16 vCPUs, summing to 4.5 min.", "r²SCAN+rVV10 single point with band energies, 5 runs: from 5 s (56 atoms, 12 k-points, bands at 1 k-point) to 74 s (168 atoms, 12 k-points, bands at 20 k-points, cell with vacuum) on 16 vCPUs (AMD EPYC), summing to 3.0 min.", "HSE06 single point with band energies (56 atoms, 12 k-points, bands at 4 k-points): 19 s on 16 vCPUs (AMD EPYC).", "HSE06 single point, 3 runs (112 atoms, cell with vacuum): from 41 s (4 k-points) to 45 s (2 k-points) on 16 vCPUs (AMD EPYC), summing to 2.1 min.", "Together these used 18 vCPU-hours.", "These runs were for 3 cuts of its faces together."]}}